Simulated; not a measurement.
{"formula": "Li2MnGeO4", "space_group": "Pmn2_1", "property": "magnetic ordering temperature, exchange couplings and magnons", "method": {"name": "r²SCAN+U (U = 1.7 eV on Mn) fit to collinear orders' energies, with a classical Monte Carlo", "program": "The DFT code and UppASD 6.0.2", "known_error": "On oxides and fluorides with a U it was mostly too low, and came within a quarter of the measured ordering temperature for 7 of 9 in our first test but only 1 of 11 in a second, where it gave 0.1 to 2 times the measured one, and it was far too high for a ferromagnetic iodide."}, "notes": ["The couplings are from the energies of collinear orders, with the relaxed crystal held. 18 runs were made, in cells of up to 32 atoms. The k-meshes have 27 to 54 points.", "The Curie–Weiss temperature is much rougher than an ordering temperature, and can have the wrong sign where couplings compete.", "A coupling's neighbours are the number of such pairs that an atom of its first site has, on average.", "With the same couplings, quantum spins S would have mean-field and Curie–Weiss temperatures (S + 1)/S times as large as these classical ones.", "With a U the couplings and magnons may still be too strong. Classical spins order too low, which can hide that in the temperature.", "The remaining notes are on the crystal's structure and ground state.", "In our tests on oxides of divalent Mn or Ni, the gap in r²SCAN with a U was mostly too narrow, by up to 1.8 eV.", "r²SCAN+U can choose the wrong magnetic order, or give one to a crystal that really has none."], "structure": {"cell": {"a": 6.464, "b": 5.446, "c": 5.057}, "sites": [["Li", "4b", 0.2497, 0.1691, 0], ["Mn", "2a", 0, 0.3235, 0.4977], ["Ge", "2a", 0, 0.6779, 0.0062], ["O", "2a", 0, 0.3666, 0.9061], ["O", "2a", 0, 0.6819, 0.3548], ["O", "4b", 0.2224, 0.8281, 0.8874]], "relaxed_in": "r²SCAN+U (U = 1.7 eV on Mn)", "starting_structure": "a calculated one from the Materials Project"}, "values": {"neel_temperature_K": 7.0, "mean_field_temperature_K": 13, "curie_weiss_temperature_K": -19, "model_keeps_the_order": true, "magnon_bandwidth_meV": 1.6, "fastest_magnon_speed_km_per_s": 0.96, "mean_spins_with_what_they_induce_μB": {"Mn": 5.0}, "chief_couplings": [{"pair": "Mn–Mn", "distance_Å": 4.53, "neighbours": 4, "spins": "half opposed", "J_meV": -0.04}, {"pair": "Mn–Mn", "distance_Å": 5.06, "neighbours": 2, "spins": "opposed", "J_meV": -1.21}, {"pair": "Mn–Mn", "distance_Å": 5.41, "neighbours": 4, "spins": "half opposed", "J_meV": -0.34}, {"pair": "Mn–Mn", "distance_Å": 5.45, "neighbours": 2, "spins": "opposed", "J_meV": -0.18}, {"pair": "Mn–Mn", "distance_Å": 6.46, "neighbours": 2, "spins": "opposed", "J_meV": -0.28}, {"pair": "Mn–Mn", "distance_Å": 7.43, "neighbours": 2, "spins": "parallel", "J_meV": -0.04}]}, "ground_state": {"method": "r²SCAN+U", "program": "dft", "energy_above_hull_meV_per_atom": 0, "magnetic_order": "antiferromagnetic"}, "notes_on_the_results": {"notes": ["They are fitted to E = −Σ J e·e over pairs of unit vectors, so a positive J favours parallel spins. There are 7 couplings, out to 8.2 Å, which take in those of longer bonds. Of the couplings, 1 is too small to tell from none, and taken as none. The fit has no separate term for one bond within that reach, at 7.43 Å, so its coupling is either missing or taken in by others. The fit misses the energies by 0.01 meV per spin, where those energies span 4.1 meV per spin.", "All of one atom's couplings add up to: Mn +3.26 meV. In such a sum each counts as positive where it favours this order. In the model, parallel spins lie 4.1 meV per spin above this order, with the structure held.", "In the model this order is stable against every small turn, so no spiral, canting or other order lies lower.", "The magnons are from linear spin-wave theory without anisotropy. The lowest branch's long waves travel at up to 0.71 km/s. Another branch, with little or no gap, reaches 0.96 km/s, by the same theory in our own scripts. The second is taken as the magnons' speed."]}, "run_times": {"this_property": ["r²SCAN+U single point, 13 runs (32 atoms, spin-polarised): from 7 s (32 k-points) to 15 s (36 k-points) on 16 vCPUs, summing to 2.6 min.", "r²SCAN+U single point, 5 runs (spin-polarised): from 20 s (16 atoms, 54 k-points) to 38 s (32 atoms, 32 k-points) on 4 vCPUs (Intel Xeon), summing to 2.5 min.", "UppASD, classical Heisenberg Monte Carlo temperature scan with the model's ground state and spin waves (4 spins and 32 couplings per cell, supercells of some thousands of spins): 20 s on 16 vCPUs (AMD EPYC).", "Together these used 57 vCPU-minutes."]}}